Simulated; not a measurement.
{"stack": "monoclinic HfO₂(001) between TaC(001) electrodes", "model": "The clean cell has 310 atoms and an area of 132 Å², with sides of 11.5 and 11.6 Å. It repeats the electrode and the oxide with no vacuum, so it's a shorted capacitor with two interfaces, whose outer planes of metal are 19.3 Å apart. The electrode is 5 atomic planes of rock-salt TaC(001). It's strained by +1.8% and +0.5% in the plane, to fit the oxide, which has r²SCAN's lattice. The oxide has its exact formula, with no further oxygen for the electrode. From interface 1 to 2, its planes of 10 cations have 13, 17, 20, 20, 20, 18 and 12 O atoms before, between and after them. The electrode has drawn O outwards, so that the oxide's outer layers are rebuilt and have O vacancies of their own. The learned potential PET-MAD annealed its faces from 2200 K, with springs that kept the electrode whole and the layers from mixing. r²SCAN took the lowest of 2 such stacks, tried 14 local disturbances on it (none of the last round lowered it by over 0.06 eV), and relaxed its atoms and period. It is one model, and a real interface has many structures. ", "method": "Plane-wave PAW DFT, with waves that fade out about a cutoff of 510 eV and end at 561, a shifted 2×2×1 k-mesh and 0.2 eV of Gaussian smearing, extrapolated to none. The meta-GGA r²SCAN relaxed all the atoms. The screened hybrid HSE06, the meta-GGA LAK and the GGA PBEsol are single points on its structures. Each functional's last run had a search for lower electronic states, and a free spin unless a note says otherwise. A hybrid gives the oxide the widest gap of these, and is the least suited to the metal. The edges of monoclinic HfO₂ are its own crystal's, unstrained, over the whole zone and with r²SCAN's shift from spin–orbit coupling. The edges are lined up by the potential at the oxide's inner atoms, and followed along its slope to 2 Å from the metal's outer plane.", "known_errors": "Against 10 measured barriers for electrons, in stacks with stoichiometric interfaces, HSE06 was 1.34 eV off on average (42% of their size), mostly too low. That failed our check, as it did no better between like cases than predicting no change. Against 8 measured barriers for electrons, in stacks with oxidised interfaces, HSE06 was 0.80 eV off on average (25% of their size), mostly too low. That failed our check, as it did no better between like cases than predicting no change. A defect's shift of the barrier had the measured sign in 9 of 9 cases in HSE06, as a median over sites, though 7 of those medians were under 0.1 eV. No formation energy or size of a shift was checked.", "barriers_from_the_fermi_level_eV": {"interface 1": {"electrons": {"HSE06": 0.86, "LAK": 0.63, "r²SCAN": 0.58, "PBEsol": 0.45}, "holes": {"HSE06": 4.82, "LAK": 4.18, "r²SCAN": 4.01, "PBEsol": 3.52}}, "interface 2": {"electrons": {"HSE06": 0.99, "LAK": 0.74, "r²SCAN": 0.68, "PBEsol": 0.52}, "holes": {"HSE06": 4.69, "LAK": 4.06, "r²SCAN": 3.9, "PBEsol": 3.45}}}, "rise_of_an_electron's_energy_towards_interface_2_eV_per_nm": {"HSE06": {"monoclinic HfO₂(001)": 0.08}, "LAK": {"monoclinic HfO₂(001)": 0.08}, "r²SCAN": {"monoclinic HfO₂(001)": 0.07}, "PBEsol": {"monoclinic HfO₂(001)": 0.04}}, "bader_electrons_gained_by_the_electrode_per_nm2_of_interface": {"HSE06": -0.99, "LAK": -1.0, "r²SCAN": -1.0, "PBEsol": -0.98}, "states_at_the_fermi_level_per_eV_and_oxide_atom_by_distance_from_interface_1": {"HSE06": {"3 Å": 0.042, "5 Å": 0.001, "7 Å": 0.0, "10 Å": 0.0, "12 Å": 0.0, "14 Å": 0.002, "17 Å": 0.045}, "LAK": {"3 Å": 0.049, "5 Å": 0.003, "7 Å": 0.0, "10 Å": 0.0, "12 Å": 0.0, "14 Å": 0.003, "17 Å": 0.052}, "r²SCAN": {"3 Å": 0.051, "5 Å": 0.003, "7 Å": 0.0, "10 Å": 0.0, "12 Å": 0.0, "14 Å": 0.004, "17 Å": 0.055}, "PBEsol": {"3 Å": 0.06, "5 Å": 0.005, "7 Å": 0.0, "10 Å": 0.0, "12 Å": 0.0, "14 Å": 0.006, "17 Å": 0.066}}, "bonds_from_the_electrode_to_the_oxide_in_r²SCAN": {"interface 1": {"C–Hf": {"per_nm2": 4.5, "mean_angstrom": 2.35}, "Ta–O": {"per_nm2": 9.1, "mean_angstrom": 2.23}}, "interface 2": {"C–Hf": {"per_nm2": 3.0, "mean_angstrom": 2.36}, "Ta–Hf": {"per_nm2": 0.8, "mean_angstrom": 3.08}, "Ta–O": {"per_nm2": 8.3, "mean_angstrom": 2.2}}}, "structure_in_r²SCAN": {"lattice_angstrom": [[11.465, 0.0, 0.0], [0.121, 11.555, 0.0], [0.096, 0.932, 28.163]], "atoms_angstrom": ["C 9.29 11.62 0.06", "C 10.09 7.16 -0.01", "C 7.50 8.98 -0.08", "C 4.87 10.71 0.09", "Ta 9.78 9.39 0.01", "Ta 7.12 11.22 0.09", "C 10.89 2.72 0.02", "C 8.32 4.51 -0.01", "C 5.63 6.21 -0.10", "C 3.07 8.04 -0.09", "C 0.45 9.83 -0.07", "Ta 10.52 4.99 0.20", "Ta 7.95 6.66 0.06", "Ta 5.17 8.57 0.03", "Ta 2.62 10.27 -0.01", "C 6.55 1.81 -0.04", "C 3.84 3.56 0.00", "C 1.23 5.37 0.01", "Ta 8.79 2.34 0.09", "Ta 6.10 3.95 0.09", "Ta 3.38 5.72 0.05", "Ta 0.87 7.59 0.06", "C 2.11 0.94 -0.15", "Ta 4.25 1.35 0.07", "Ta 1.61 3.15 0.09", "Ta -0.10 0.48 0.04", "C 9.69 9.39 2.21", "C 7.07 11.15 2.24", "Ta 9.30 11.57 2.25", "C 10.51 4.94 2.25", "C 7.87 6.72 2.21", "C 5.27 8.49 2.20", "C 2.64 10.26 2.21", "Ta 10.10 7.21 2.25", "Ta 7.50 8.93 2.16", "Ta 4.84 10.71 2.26", "C 8.73 2.27 2.25", "C 6.08 4.04 2.24", "C 3.47 5.82 2.21", "C 0.85 7.60 2.23", "Ta 10.91 2.66 2.25", "Ta 8.25 4.52 2.27", "Ta 5.63 6.25 2.14", "Ta 3.05 8.04 2.22", "Ta 0.42 9.85 2.23", "C 4.30 1.37 2.22", "C 1.67 3.15 2.24", "Ta 6.54 1.83 2.20", "Ta 3.89 3.59 2.24", "Ta 1.31 5.38 2.26", "C -0.11 0.49 2.23", "Ta 2.09 0.92 2.21", "C 9.27 11.61 4.46", "C 10.10 7.16 4.47", "C 7.48 8.93 4.44", "C 4.85 10.71 4.44", "Ta 9.69 9.38 4.46", "Ta 7.06 11.14 4.45", "C 10.93 2.71 4.49", "C 8.30 4.50 4.45", "C 5.67 6.27 4.43", "C 3.05 8.04 4.42", "C 0.44 9.83 4.43", "Ta 10.51 4.93 4.46", "Ta 7.87 6.72 4.44", "Ta 5.27 8.48 4.45", "Ta 2.64 10.25 4.46", "C 6.51 1.82 4.45", "C 3.88 3.59 4.45", "C 1.25 5.37 4.47", "Ta 8.72 2.27 4.46", "Ta 6.10 4.06 4.44", "Ta 3.48 5.83 4.43", "Ta 0.85 7.59 4.47", "C 2.10 0.93 4.44", "Ta 4.32 1.37 4.44", "Ta 1.65 3.16 4.45", "Ta -0.09 0.51 4.46", "C 9.68 9.39 6.66", "C 7.07 11.17 6.64", "Ta 9.27 11.59 6.66", "C 10.51 4.94 6.70", "C 7.88 6.71 6.65", "C 5.27 8.49 6.66", "C 2.64 10.26 6.66", "Ta 10.06 7.18 6.71", "Ta 7.50 8.95 6.73", "Ta 4.90 10.70 6.63", "C 8.72 2.28 6.67", "C 6.08 4.05 6.65", "C 3.47 5.81 6.68", "C 0.83 7.59 6.67", "Ta 10.94 2.71 6.78", "Ta 8.30 4.50 6.63", "Ta 5.68 6.27 6.72", "Ta 3.07 7.99 6.62", "Ta 0.38 9.83 6.63", "C 4.30 1.38 6.65", "C 1.67 3.16 6.70", "Ta 6.49 1.83 6.70", "Ta 3.85 3.62 6.66", "Ta 1.27 5.34 6.68", "C -0.10 0.49 6.69", "Ta 2.12 0.99 6.67", "C 9.30 11.63 8.90", "C 10.03 7.14 9.00", "C 7.51 9.01 8.96", "C 4.84 10.69 8.90", "Ta 9.76 9.49 8.82", "Ta 7.08 11.26 8.80", "C 10.90 2.71 9.17", "C 8.29 4.49 8.83", "C 5.67 6.24 8.98", "C 3.04 8.02 8.84", "C 0.46 9.83 8.86", "Ta 10.53 4.93 8.86", "Ta 7.88 6.58 8.82", "Ta 5.23 8.56 8.80", "Ta 2.63 10.17 8.71", "C 6.49 1.84 8.93", "C 3.86 3.59 8.86", "C 1.25 5.38 8.97", "Ta 8.73 2.29 8.81", "Ta 6.04 3.99 8.81", "Ta 3.43 5.85 8.88", "Ta 0.86 7.60 8.82", "C 2.15 0.93 8.92", "Ta 4.25 1.29 8.82", "Ta 1.70 3.19 8.90", "Ta -0.04 0.49 8.84", "O 12.40 11.67 10.99", "O 11.76 7.71 10.90", "O 8.52 13.99 10.97", "O 5.70 8.40 10.95", "O 3.72 5.69 11.05", "O 13.32 14.51 11.12", "O 9.68 9.64 11.01", "O 7.82 6.53 10.92", "O 4.52 13.01 10.94", "O 2.96 8.76 11.28", "Hf 13.03 7.94 12.31", "Hf 10.31 14.57 11.41", "Hf 7.55 9.45 11.16", "Hf 5.79 6.03 11.14", "Hf 2.67 12.61 11.63", "Hf 14.16 4.38 12.22", "Hf 10.96 10.85 12.01", "Hf 9.80 7.01 11.38", "Hf 6.53 13.43 11.13", "Hf 4.52 9.12 12.42", "O 13.16 6.02 12.78", "O 10.40 12.74 12.41", "O 8.44 8.25 12.59", "O 6.17 15.56 11.13", "O 3.62 10.94 12.63", "O 12.26 9.64 13.18", "O 10.31 5.05 11.31", "O 7.08 11.38 11.05", "O 5.43 7.22 13.21", "O 3.38 14.06 13.18", "O 13.08 12.21 13.50", "O 11.02 7.31 13.48", "O 9.34 14.72 13.47", "O 6.40 9.81 13.31", "O 4.19 4.84 13.64", "O 12.65 15.44 13.78", "O 10.15 10.78 13.93", "O 8.12 6.08 13.92", "O 6.14 13.11 13.53", "O 3.23 8.48 13.90", "Hf 13.94 10.57 14.37", "Hf 11.89 5.73 14.47", "Hf 9.66 12.82 14.34", "Hf 7.31 7.88 14.19", "Hf 5.04 14.65 14.41", "Hf 13.28 13.80 14.76", "Hf 10.84 9.04 14.82", "Hf 8.50 4.44 14.86", "Hf 6.27 11.36 14.69", "Hf 4.14 6.65 14.82", "O 13.55 6.34 15.31", "O 11.30 13.36 15.22", "O 8.89 8.62 15.25", "O 6.55 3.99 15.21", "O 4.31 11.07 15.17", "O 12.76 9.42 15.76", "O 10.46 4.77 15.68", "O 8.15 11.77 15.48", "O 5.98 7.03 15.79", "O 3.69 14.04 15.78", "O 13.55 11.88 16.06", "O 11.28 7.22 16.12", "O 9.02 14.13 16.06", "O 6.61 9.61 16.03", "O 4.33 5.00 16.23", "O 12.89 14.87 16.58", "O 10.49 10.14 16.60", "O 8.21 5.46 16.72", "O 5.91 12.61 16.42", "O 3.68 7.88 16.54", "Hf 13.16 7.54 17.04", "Hf 10.88 14.47 17.01", "Hf 8.48 9.78 16.96", "Hf 6.20 5.21 17.10", "Hf 3.96 12.13 17.01", "Hf 12.25 10.82 17.41", "Hf 9.94 6.24 17.44", "Hf 7.66 13.15 17.32", "Hf 5.39 8.52 17.39", "Hf 3.15 15.50 17.47", "O 13.62 5.77 17.91", "O 11.33 12.64 17.77", "O 8.96 8.00 17.82", "O 6.79 14.94 17.86", "O 4.47 10.34 17.80", "O 13.18 9.15 18.40", "O 10.83 4.55 18.37", "O 8.56 11.48 18.24", "O 6.26 6.84 18.44", "O 4.00 13.77 18.36", "O 13.94 11.69 18.62", "O 11.61 7.11 18.75", "O 9.40 14.04 18.65", "O 7.05 9.40 18.65", "O 4.76 4.75 18.83", "O 13.54 15.18 19.26", "O 11.24 10.53 19.25", "O 8.91 5.93 19.34", "O 6.60 12.80 19.16", "O 4.30 8.20 19.22", "Hf 12.54 5.44 19.69", "Hf 10.25 12.32 19.58", "Hf 7.94 7.72 19.68", "Hf 5.76 14.61 19.69", "Hf 3.37 10.01 19.62", "Hf 13.97 13.32 19.99", "Hf 11.65 8.73 20.11", "Hf 9.36 4.09 20.03", "Hf 7.10 11.03 20.02", "Hf 4.82 6.45 20.12", "O 11.97 13.04 20.38", "O 9.65 8.52 20.40", "O 7.50 15.23 20.55", "O 5.10 10.70 20.43", "O 2.82 6.05 20.54", "O 13.56 9.02 21.06", "O 11.23 4.38 20.99", "O 8.97 11.28 20.88", "O 6.70 6.67 21.08", "O 4.39 13.63 20.93", "O 12.04 6.83 21.39", "O 9.71 13.75 21.24", "O 7.35 9.18 21.28", "O 5.17 4.48 21.54", "O 2.80 11.48 21.20", "O 13.60 14.35 21.84", "O 11.26 9.73 21.98", "O 9.03 4.94 21.98", "O 6.73 12.19 21.86", "O 4.41 7.60 21.83", "Hf 13.93 7.18 22.32", "Hf 11.59 14.03 22.26", "Hf 9.21 9.49 22.27", "Hf 7.08 4.75 22.38", "Hf 4.72 11.80 22.19", "Hf 13.02 10.53 22.67", "Hf 10.80 5.72 22.72", "Hf 8.43 13.00 22.63", "Hf 6.15 8.15 22.77", "Hf 3.79 15.03 22.62", "O 12.07 12.29 23.09", "O 9.65 7.47 22.80", "O 7.37 14.60 23.50", "O 5.30 10.09 23.18", "O 3.14 5.42 23.15", "O 13.89 8.83 23.73", "O 11.69 4.04 23.57", "O 9.16 11.30 23.46", "O 6.94 6.35 23.71", "O 4.66 13.42 23.52", "O 12.51 6.66 24.05", "O 10.06 13.71 23.86", "O 7.85 9.00 23.89", "O 6.19 4.76 25.99", "O 3.24 11.42 23.70", "O 12.06 10.34 24.60", "O 9.82 5.39 24.62", "O 7.24 12.17 25.92", "O 4.97 7.92 24.42", "O 2.90 14.88 24.53", "Hf 13.73 5.23 25.03", "Hf 10.70 11.81 24.81", "Hf 8.80 7.13 24.65", "Hf 6.90 14.28 25.91", "Hf 4.06 9.77 24.80", "Hf 12.16 8.44 25.16", "Hf 10.75 15.11 25.42", "Hf 7.61 10.16 25.88", "Hf 5.67 6.69 25.89", "Hf 3.37 13.01 25.18", "O 11.50 13.21 25.99", "O 10.31 8.17 25.29", "O 8.88 14.72 26.12", "O 5.58 9.80 26.08", "O 3.60 6.35 26.00", "O 12.51 15.91 26.13", "O 9.62 10.64 26.06", "O 7.56 7.75 26.11", "O 4.89 13.70 26.12", "O 3.11 11.18 26.08"]}, "run_times": ["relaxation with r²SCAN (310 atoms): 148 s on 32 vCPUs (AMD EPYC).", "single point with r²SCAN (310 atoms): 1,212 s on 32 vCPUs (AMD EPYC).", "single point with HSE06 (310 atoms): 305 s on one H200.", "single point with LAK (310 atoms): 1,358 s on 32 vCPUs (AMD EPYC).", "single point with PBEsol (310 atoms): 994 s on 32 vCPUs (AMD EPYC)."]}